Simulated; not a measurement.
{"formula": "Bi2Fe4O9", "space_group": "Pbam", "property": "band gap", "method": {"name": "HSE06, without phonons or spin–orbit coupling, but for the values that name the coupling", "program": "dft", "known_error": "In our tests on 44 magnetic insulators of 3d metals, HSE06 missed the measured gap, mostly an edge of absorption, by 0.7 eV on average, and was usually too wide."}, "notes": ["Whether the gap is direct is judged in the zone of the magnetic cell, which is twice as large as the crystal's primitive cell and folds its bands.", "Excitations within a partly filled d shell can absorb light far below this gap.", "That is with the moments along c, and is only an estimate, since a magnet's band edges may be other states in the two methods.", "The remaining notes are on the crystal's structure and ground state.", "r²SCAN+U can choose the wrong magnetic order, or give one to a crystal that really has none."], "caution": "The crystal's structure or ground state is in some doubt; see the notes after the results.", "values": {"band_gap_eV": 3.59, "gap_type": "direct", "least_direct_gap_eV": 3.59, "band_gap_with_spin_orbit_eV": 3.54, "sizes_of_the_largest_moments_within_atomic_spheres_μB": {"Fe": 4.0, "O": 0.18}}, "measured": ["Measured: band gap 2.1 eV (approximate value).", "Measured: ordered moment 3.52 μB (single crystal, for Fe, 15 K, single-crystal neutron diffraction).", "Measured: ordered moment 3.73 μB (single crystal, for Fe, 15 K, single-crystal neutron diffraction).", "Measured on Bi2Fe4O9 (Pbam): smallest direct gap 2.8 eV (film, optical)."], "structure": {"cell": {"a": 8.036, "b": 8.462, "c": 6.036}, "sites": [["Bi", "4g", 0.1796, 0.3245, 0], ["Fe", "4e", 0, 0, 0.2592], ["Fe", "4h", 0.1474, 0.6637, 0.5], ["O", "2d", 0, 0.5, 0.5], ["O", "4g", 0.1503, 0.0692, 0], ["O", "4h", 0.134, 0.0931, 0.5], ["O", "8i", 0.1304, 0.7938, 0.2415]], "relaxed_in": "r²SCAN+U (U = 2.5 eV on Fe)", "starting_structure": "a calculated one from the Materials Project"}, "ground_state": {"method": "r²SCAN+U", "program": "dft", "energy_above_hull_meV_per_atom": 0, "band_gap_eV": 2.6, "band_gap_with_spin_orbit_eV": 2.54, "magnetic_order": "antiferromagnetic"}, "notes_on_the_results": {"notes": ["The gap with spin–orbit coupling is HSE06's, less the 0.05 eV that the coupling takes from the gap in r²SCAN+U on this structure.", "The remaining notes are on the crystal's structure and ground state.", "The crystal's relaxation began in space group Pnma with 60 atoms in the primitive cell, and ended within 0.03 Å of the higher symmetry of space group Pbam.", "In its magnetic order, a distortion shifts atoms by up to 0.01 Å, which is averaged out in the structure that is given."]}, "run_times": {"this_property": ["HSE06 single point with band energies (60 atoms, 6 k-points, bands at 4 k-points, spin-polarised): 3.2 min on 32 vCPUs (AMD EPYC)."]}}